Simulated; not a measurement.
{"formula": "TlCuSe2", "space_group": "I-42d", "property": "band gap", "method": {"name": "HSE06, without phonons or spin–orbit coupling, but for the values that name the coupling", "program": "dft", "known_error": "In our tests HSE06 closed several narrow gaps, of up to 0.3 eV, and an optical one of 0.75 eV. A zero can also be false where the real crystal has a lower symmetry."}, "notes": ["The calculation keeps the crystal's symmetry, so it could miss a gap that needs orbitals or charges to order, or atoms to pair.", "The remaining notes are on the crystal's structure and ground state.", "r²SCAN puts Cu's and Ag's filled d levels too high, so such a compound's gap is typically 0.6 to 1.1 eV too narrow, and can close."], "structure": {"cell": {"a": 5.891, "c": 11.845}, "sites": [["Tl", "4a", 0, 0, 0], ["Cu", "4b", 0, 0, 0.5], ["Se", "8d", 0.2961, 0.25, 0.125]], "relaxed_in": "r²SCAN", "starting_structure": "a measured one from the Crystallography Open Database"}, "values": {"band_gap_eV": 0.0, "band_gap_with_spin_orbit_eV": 0.0}, "ground_state": {"method": "r²SCAN", "program": "dft", "energy_above_hull_meV_per_atom": 0, "band_gap_eV": 0.0, "band_gap_with_spin_orbit_eV": 0.0, "magnetic_order": "none"}, "notes_on_the_results": {"notes": ["The bands touch, cross or nearly do, so any gap is under 0.05 eV.", "The band edges aren't followed once the gap has closed, so how far the bands overlap or have crossed is unknown.", "When HSE06 is made self-consistent with spin–orbit coupling, any gap is still under 0.05 eV."]}, "run_times": {"this_property": ["HSE06 single point with band energies (8 atoms, 75 k-points, bands at 4 k-points): 79 s on 16 vCPUs (AMD EPYC).", "HSE06 single point (8 atoms, 75 k-points): 43 s on 16 vCPUs (Intel Xeon).", "HSE06+SOC single point with band energies (8 atoms, 75 k-points, bands at 1 k-point): 3.2 min on 32 vCPUs (AMD EPYC).", "Together these used 2.2 vCPU-hours."]}}